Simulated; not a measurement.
{"formula": "CsMnF4·2H2O", "space_group": "C2/c", "property": "band gap", "method": {"name": "HSE06, without phonons or spin–orbit coupling", "program": "dft", "known_error": "In our tests on 44 magnetic insulators of 3d metals, HSE06 missed the measured gap, mostly an edge of absorption, by 0.7 eV on average, and was usually too wide."}, "notes": ["Excitations within a partly filled d shell can absorb light far below this gap.", "The remaining notes are on the crystal's structure and ground state.", "A measured crystal that otherwise matches it is reported with a distortion to a lower symmetry, which the calculated one lacks.", "r²SCAN+U can choose the wrong magnetic order, or give one to a crystal that really has none."], "caution": "The crystal's structure or ground state is in some doubt; see the notes after the results.", "values": {"band_gap_eV": 4.11, "gap_type": "direct", "valence_top_at": "Γ", "conduction_bottom_at": "Γ", "least_direct_gap_eV": 4.11, "sizes_of_the_largest_moments_within_atomic_spheres_μB": {"Mn": 3.29}}, "structure": {"cell": {"a": 11.971, "b": 6.576, "c": 9.31, "beta": 122.56}, "sites": [["Cs", "4e", 0, 0.2205, 0.25], ["Mn", "4c", 0.25, 0.25, 0], ["O", "8f", 0.1269, 0.3563, 0.7311], ["H", "8f", 0.0465, 0.2831, 0.6474], ["H", "8f", 0.1698, 0.405, 0.6728], ["F", "8f", 0.0968, 0.1675, 0.9885], ["F", "8f", 0.2326, 0.4899, 0.5644]], "relaxed_in": "r²SCAN+U (U = 1.7 eV on Mn)", "starting_structure": "a measured one from the Crystallography Open Database"}, "ground_state": {"method": "r²SCAN+U", "program": "dft", "energy_above_hull_meV_per_atom": 0, "band_gap_eV": 2.32, "magnetic_order": "ferromagnetic", "kind_of_order_is_decided_in_this_method": false}, "notes_on_the_results": {"notes": ["Both edges belong to the majority spin.", "The remaining notes are on the crystal's structure and ground state.", "The crystal's relaxation began in space group C2 with 24 atoms in the primitive cell, and ended within 0.03 Å of the higher symmetry of space group C2/c.", "The magnetic order is undecided, since the lowest states are too close to rank with confidence.", "The gap depends on the order: in r²SCAN+U and on the same k-points, another state, with opposed spins and no net moment, has a gap that is 0.08 eV wider."]}, "run_times": {"this_property": ["HSE06 single point with band energies (24 atoms, 30 k-points, bands at 4 k-points, spin-polarised): 45 s on 16 vCPUs (AMD EPYC)."]}}